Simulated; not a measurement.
{"formula": "Y2Si2O7", "space_group": "P2_1/m", "property": "point defect", "of": {"defect": "F on O's site", "site": ["O", "4f", 0.3305, 0.0805, 0.5934]}, "method": {"name": "r²SCAN supercell at one k-point, searched from several starting structures in PBEsol, corrected for its size, and set against HSE06's band edges", "program": "VASP 6.6.1, with our DFT code for the band edges and the permittivity, and pydefect 0.10.1 for the correction", "known_error": "Twenty donors' levels were 0.15 eV from measured ones on average, but the seven deeper than 0.1 eV were 0.4 off and the worst 1.4; formation energies were 0.5 eV off for Schottky and Frenkel pairs, nearly all in halides, and a like calculation of neutral oxygen vacancies was 0.8 eV off."}, "notes": ["The remaining notes are on the crystal's structure and ground state.", "A real form can lie above another if it is made at high pressure or temperature. DFT can also misrank two forms, as r²SCAN puts rutile above anatase, and hcp Co above bcc.", "The gap in r²SCAN is typically 20 to 30% too narrow, by our tests."], "caution": "Some of these results are doubtful; see the notes after them.", "structure": {"cell": {"a": 5.039, "b": 8.074, "c": 7.342, "beta": 108.82}, "sites": [["Y", "4f", 0.2296, 0.0079, 0.2521], ["Si", "2e", 0.1532, 0.25, 0.5732], ["Si", "2e", 0.7131, 0.25, 0.1326], ["O", "2e", 0.4279, 0.25, 0.1856], ["O", "2e", 0.9288, 0.25, 0.6872], ["O", "2e", 0.9897, 0.25, 0.3354], ["O", "4f", 0.2173, 0.5847, 0.9663], ["O", "4f", 0.3305, 0.0805, 0.5934]], "relaxed_in": "r²SCAN", "starting_structure": "a calculated one from the Materials Project"}, "values": {"host_band_gap_eV": 7.07, "stable_charges": [1, -1], "further_charges_may_be_stable": true, "transition_levels": [{"charges": "+1/-1", "above_valence_band_eV": 5.1, "below_conduction_band_eV": 1.97}], "formation_energy_with_fermi_level_at_valence_band_top_eV": {"+1": -3.01, "0": 2.71, "-1": 7.18}, "formation_energy_with_fermi_level_in_mid_gap_eV": 0.52, "growth_for_these_energies": {"favours_the_defect": "most", "chemical_potentials_from_elements_at_0_K_eV": {"F": -5.1, "O": -4.62}, "in_equilibrium_with": ["elemental Si", "solid Y₂SiO₅ from the Materials Project", "solid Y₃Si₃O₁₀F from the Materials Project"]}}, "ground_state": {"method": "r²SCAN", "program": "our DFT code", "energy_above_hull_meV_per_atom": 6, "magnetic_order": "none"}, "notes_on_the_results": {"notes": ["Charges from +1 to −3 were calculated, in a supercell of 66 atoms whose images lie 9.5 Å apart. There, at one mean-value k-point, away from Γ, VASP relaxed 20 defect structures with PBEsol, and then, with r²SCAN, the best at each charge that the defect held. A relaxation stops, often at its first step in the second functional, once it is predicted to gain under 4 meV more in the first or 8 meV in the second, and that gain is counted. One that runs out of steps may have up to 50 meV left. The size correction (after Kumagai and Oba) uses a static permittivity of 8.8 to 10.1 by axis. Of three sites it is on the one that is lowest at a charge of +1, by 0.19 and 1.09 eV in PBEsol. Its other charges were started only there, and on another site its levels may differ. Of the five sites that O has, only three were calculated.", "Aligned by the mean electrostatic potential, HSE06's valence-band top lies 0.82 eV below r²SCAN's, and its conduction-band bottom 0.27 eV above r²SCAN's, whose gap is 5.98 eV with the supercell's settings. Unless it is said below, a deep level stays put while those edges move, so its depth changes by that edge's shift.", "The level (+1/−1) takes more than one electron at once (negative U), and there the charge 0 lies 0.62 eV higher.", "At a charge of +1, it has 1 Si at 1.68 Å and 1 Y at 2.46 Å, where O had 1 Si at 1.61 Å and 2 Y at 2.26 to 2.46 Å (of which 1 Y is now 2.79 Å away). At a charge of −1, it has 2 Y at 2.24 to 2.27 Å, 4 O at 2.54 to 2.70 Å and 1 Si at 2.56 Å, where O had 1 Si at 1.61 Å, 2 Y at 2.26 to 2.46 Å and 1 O at 2.83 Å, and lies 1.0 Å off the site. At a charge of −3, it has 2 Y at 2.16 to 2.24 Å and 3 O at 2.43 to 2.57 Å, where O had 1 Si at 1.61 Å and 2 Y at 2.26 to 2.46 Å (of which 1 Si is now 2.68 Å away), and lies 1.7 Å off the site, and 2 Si atoms have moved 0.9 Å off their sites.", "The following capture's numbers are only for information, and aren't settled, since the energy of one of its two charges isn't. At a charge of −3 the defect can capture a hole from the valence-band top, which frees 6.24 eV. The atoms then rearrange, by 14.3 amu^½ Å in mass-weighted distance, and give 1.67 eV to phonons, so the emission peaks at 4.57 eV. Of that relaxation, 0.30 eV is the correction for the cell's size, mostly for the ions' polarisation beyond it. The motion and its forces are only those within the cell. An atom moves by 1.5 Å or more, so that distance is too long if a like site lies nearer. By the forces that set off that motion, the phonons' mean energy is 50 meV, and so the Huang–Rhys factor is 33. That makes the band 0.68 eV wide at half its height in the cold, and 0.79 eV at 300 K. The two states' parabolas cross 3.1 eV up, which is the classical barrier to capture without light. Any error in HSE06's gap passes into these energies. This capture is at the level (−2/−3), 6.24 eV above the valence-band top and 0.84 eV below the conduction-band bottom. That isn't among the levels above, since the state at a charge of −2 misses being stable by 0.23 eV where it comes nearest. In that state, with one unpaired electron and 53% of the atoms' spin on two Y, it has 3 Y at 2.31 to 2.82 Å, 3 Si at 2.42 to 2.80 Å and 5 O at 2.47 to 2.77 Å, where O had 1 Si at 1.61 Å, 2 Y at 2.26 to 2.46 Å and 1 O at 2.51 Å, and lies 1.0 Å off the site.", "At a charge of −3, but for the move of the conduction-band bottom to HSE06's, electrons are bound hardly more deeply than in the perfect crystal, if at all, and may lie on the host. So that charge isn't counted. Whether a charge more negative than −1 is stable isn't known, since that turns on an energy that this method can't give.", "These numbers aren't settled, and are only for information. With the Fermi level at the valence-band top, the formation energy came out at 13.88 eV at a charge of −2 and 20.11 eV at −3. Counted from the valence-band top, the runs put the level (−1/−3) at 6.47 eV.", "F₂ and O₂ are taken as no richer than at 1000 K and 1 bar, and all else is at 0 K. With the Fermi level less than 3.01 eV above the valence-band top its energy is below zero, so it would form until it had pushed the Fermi level back.", "Only the nearest neighbours are listed, so longer bonds may be left out. HSE06 often makes so wide a gap too narrow, by a few tenths of an eV or, in the widest, by over 2 eV, so levels may lie further from one edge or both than is given, and one just inside the true gap may be missed. The edges' error also passes into the formation energies of charged states, and of those with a shallow or localised carrier.", "The remaining notes are on the crystal's structure and ground state.", "The crystal lies 6 meV per atom above another structure of this formula, a measured one (COD 2013549) in space group C2/m."]}, "run_times": {"this_property": ["Our DFT code, r²SCAN single point (22 atoms, 36 k-points): 6 s on 4 vCPUs (AMD EPYC 9R45).", "Our DFT code, HSE06 single point with band energies (22 atoms, 24 k-points, bands at 1 k-point): 43 s on 16 vCPUs (AMD EPYC).", "Our DFT code, r²SCAN single point with band energies (22 atoms, 72 k-points, bands at 4 k-points): 31 s on 4 vCPUs (Intel Xeon Platinum 8259CL).", "Our DFT code, r²SCAN DFPT Γ-point phonons, permittivity and Born charges with their ground state (22 atoms, 36 k-points, further k-points of its own for the field's response): 3.3 min on 4 vCPUs (Intel Xeon Platinum 8259CL).", "pydefect, finite-size charge corrections, 23 runs: 2 to 3 s each on 4 vCPUs (AMD EPYC), summing to 65 s.", "Its runs, timed or not, include those on the perfect crystal, and any on an element, but not those behind its hull of competing phases."]}}